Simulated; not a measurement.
{"fragment": "CH2C(O)CHCC", "formula": "C5H3O", "face": "CoSi₂(111)", "about": "Part of a network of reactions for the thermal atomic layer deposition of CoSi2 on itself. The slab was cut from the crystal at rev-vdW-DF2's lattice (a = 5.349 Å), and is 10.7 Å thick, with its lowest 50% of atoms held and Si outermost. In rev-vdW-DF2 it had the lowest surface energy of 18 endings of 9 low-index faces that aren't polar, each in its smallest cell, at chemical potentials midway between those of the film's equilibria with its two neighbouring solids. In rev-vdW-DF2's tests of this slab with Cl, CO and an adatom, a finer k-mesh than the energies' moved an energy of adsorption by up to 0.02 eV (1.6%), a wider cell (where the site was the same) by 0.01 eV (1.2%), and more held layers by 0.09 eV (7.5%), where the percentages are of those energies' mean size.", "method": "Plane-wave PAW DFT. rev-vdW-DF2 made the structures and vibrations, from starts that learned potentials proposed, and r²SCAN+rVV10, optB88-vdW and RPBE are single points on those structures. optB88-vdW is close kin to rev-vdW-DF2, so their agreement shows little, and RPBE has no dispersion, so it binds large fragments too weakly. A star marks what is adsorbed. Each fragment is alone in its cell on a clean face, where a film that grows is crowded and rough. Energies are electronic, with no zero-point energy unless they say so. The slab is Co36Si72, with its lowest 54 atoms held, in a cell of 1.12 nm² by 27.5 Å, with a dipole correction. Its k-mesh is 2×2 shifted for structures and 3×3 shifted for energies, which are extrapolated from a Gaussian smearing of 0.2 eV. Each energy had a search for lower electronic states. rev-vdW-DF2's also tested for a magnet, and the other methods have spin only where it found one. Free molecules and solids were relaxed in rev-vdW-DF2 too, in cells and meshes of their own, and each method has one cutoff for them and the slab. Atoms count as bonded within 1.22 times the sum of their covalent radii plus 0.1 Å, and hollows of different stacking aren't told apart. Wavenumbers are with the slab held still, so by the reduced mass the stretch of a bond to one of its atoms is too low, by up to about half where that atom is much the lighter.", "search": "The learned potential PET-MAD relaxed 112 starts, which were made by docking it at random sites. It then tried 96 changes to the lowest. Another learned potential relaxed 144 more starts. DFT relaxed 4 of the proposed structures.", "known_errors": ["Against 9 binding energies of H, O and small molecules on Ru, Rh and Ir, derived from measurements, the mean absolute error was 0.33 eV (29% of the mean size) in rev-vdW-DF2, 0.49 (43%) in r²SCAN+rVV10, 0.33 (29%) in optB88-vdW and 0.29 (25%) in RPBE. In rev-vdW-DF2, all of them were too strong. RPBE's error is mostly that of NH₃ and two alkanes, which it binds too weakly or not at all. In rev-vdW-DF2, 7 differences between them of over 0.2 eV (0.61 on average) were 25% off, and 100% had the right sign. So rev-vdW-DF2 missed our pass mark (0.2 eV and 25%, with differences under 50% off and 85% right in sign). Trends between faces are barely tested. No measured case had a halogen, a precursor or a large ligand, or was on Mo or a compound.", "A random 75 early fragments were searched again, about three times as hard and from another seed. In rev-vdW-DF2 that found a state over 0.1 eV lower (3% of a mean formation energy) in 6 of them, by at most 0.8 eV. The larger ones among them had had about 50 to 65 starts on PET-MAD, where later ones have 112."], "first_starts_that_became_something_else_on_PET-MAD": {"cyclo[C(O)CH(CC)CH2]*": 1, "cyclo[C(C)C(CH2)(O)CH]*": 1, "cyclo[C(O)CH2CCCH]*": 1}, "formation_energy_eV": {"reaction": "5 CH4(g) + H2O(g) → CH2C(O)CHCC* + 9.5 H2(g)", "rev-vdW-DF2": 6.55, "r²SCAN+rVV10": 7.1, "optB88-vdW": 6.46, "RPBE": 8.45, "range": "1.99 eV, 28% of their mean size (0.64 eV without RPBE)", "signs": "agree"}, "in_rev-vdW-DF2": {"bonded": "C to 1 Co and 1 Si (×2); C to 1 Si; O to 1 Co and 1 Si", "bonds_to_the_slab_Å": {"C1–Si(s)": [1.79], "C1–Co(s)": [2.02], "C2–Si(s)": [1.98], "C2–Co(s)": [2.16], "C6–Si(s)": [1.99], "O9–Si(s)": [1.78], "O9–Co(s)": [2.04]}, "own_bonds_Å": {"C1–C2": 1.34, "C2–C3": 1.45, "C3–H4": 1.09, "C3–C5": 1.37, "C5–C6": 1.47, "C6–H7": 1.1, "C6–H8": 1.1, "C5–O9": 1.38}, "bader_charge_e": -2.69, "bader_charges_e": {"C1": -0.94, "C2": -0.56, "C3": 0.01, "H4": 0.06, "C5": 0.45, "C6": -0.51, "H7": 0.04, "H8": 0.04, "O9": -1.29}, "work_function_eV": {"clean": 5.15, "with_it": 4.64}, "d_band_centre_of_the_bonded_atoms_when_clean_eV": -1.26, "largest_move_of_a_slab_atom_Å": 0.34, "poses_and_their_eV_above_it_on_the_structures_mesh": [["C to 1 Co and 1 Si (×2); C to 1 Si; O to 1 Co and 1 Si", 0.0], ["C to 1 Co and 1 Si; C to 1 Co; C to 1 Si; O to 1 Co and 1 Si", 0.02], ["C to 1 Co and 2 Si; C to 1 Co and 1 Si; C to 1 Si; O to 1 Si", 0.12], ["C to 2 Co and 2 Si; C to 1 Co and 1 Si; C to 1 Co; C to 1 Si; O to 1 Si", 0.2]], "structure_Å": "C1 0.00 0.00 1.21; C2 1.29 0.19 1.49; C3 2.06 1.14 2.28; H4 1.58 1.86 2.94; C5 3.39 1.19 1.97; C6 4.35 2.30 2.04; H7 5.35 1.98 2.36; H8 3.99 3.14 2.64; O9 3.84 0.14 1.19; Co(s) 0.77 0.60 -0.56; Si(s) -1.32 -0.54 0.13; Si(s) 2.57 -0.70 0.27; Si(s) 4.52 2.84 0.13; Co(s) 4.54 0.59 -0.67"}, "run_times": ["a search for a fragment's poses with the learned potential PET-MAD (117 atoms): 1,025 s on 16 vCPUs (AMD EPYC).", "relaxations with a learned potential, and not DFT (117 atoms): 31 s on one shared H100.", "rev-vdW-DF2 relaxation of a slab, 5 runs (108 to 117 atoms): 32 to 161 s each on 16 vCPUs (AMD EPYC).", "rev-vdW-DF2 single point on a slab, with a search for lower electronic states, 4 runs (108 to 117 atoms): 19 to 774 s each on 16 vCPUs (AMD EPYC, Intel Xeon).", "r²SCAN+rVV10 single point on a slab, with a search for lower electronic states, 2 runs (108 to 117 atoms): 115 to 247 s each on 16 vCPUs (AMD EPYC).", "optB88-vdW single point on a slab, with a search for lower electronic states, 2 runs (108 to 117 atoms): 45 to 81 s each on 16 vCPUs (AMD EPYC).", "RPBE single point on a slab, with a search for lower electronic states, 2 runs (108 to 117 atoms): 34 to 75 s each on 16 vCPUs (AMD EPYC).", "rev-vdW-DF2 force constants of an adsorbate by finite differences in the DFT code, 2 runs (117 atoms): 498 to 840 s each on 16 vCPUs (AMD EPYC)."]}